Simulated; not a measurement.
{"formula": "LaAlO3", "space_group": "I4/mcm", "property": "Seebeck coefficient against doping and temperature", "of": {"carriers": "electrons"}, "method": {"name": "Boltzmann equation at a constant relaxation time, on r²SCAN's bands with spin–orbit coupling", "program": "The DFT code and BoltzTraP2 26.3.1", "known_error": "In our only tests with gaps over 1 eV in r²SCAN, on three oxides and TiCoSb, whose gaps reach 2.2 eV, it fell short of all 14 measured coefficients, typically by a third."}, "notes": ["BoltzTraP2 interpolated the bands from 202 k-points that symmetry leaves distinct, and misses further points near the edges by about 2 meV.", "Each mass is that of one parabolic band with as many electrons and the same conductivity or Seebeck coefficient.", "The values without an axis are for grains of all orientations side by side.", "While one sign of carrier conducts, the coefficient depends on how the relaxation time changes with energy, and not on its length. The second set of values has scattering in proportion to the density of states, which in doped crystals missed measurements by more, nearly always falling short, and sometimes had the wrong sign.", "The highest power factor is sought among the dopings of 10¹⁷ to 10²¹ per cm³ that give the coefficient the carriers' own sign, and leave the Fermi level within 0.5 eV of the gap.", "Doping only moves the Fermi level in the static crystal's bands, which is crude at 10²¹ per cm³. Phonon drag and polarons are left out, and whether the crystal can be so doped or so heated isn't calculated.", "The remaining notes are on the crystal's structure and ground state.", "A measured crystal that otherwise matches it is reported with a distortion to a lower symmetry, which the calculated one lacks.", "The gap in r²SCAN is typically 20 to 30% too narrow, by our tests."], "structure": {"cell": {"a": 5.353, "c": 7.608}, "sites": [["La", "4b", 0, 0.5, 0.25], ["Al", "4c", 0, 0, 0], ["O", "4a", 0, 0, 0.25], ["O", "8h", 0.225, 0.725, 0]], "relaxed_in": "r²SCAN", "starting_structure": "a calculated one from the Materials Project"}, "values": {"net_doping_per_cm3": [1e+18, 1e+19, 1e+20, 1e+21], "seebeck_coefficient_microvolt_per_K": {"300 K": [-421, -230, -78, -22], "600 K": [-513, -317, -139, -45], "900 K": [-569, -372, -186, -66]}, "seebeck_coefficient_with_scattering_by_density_of_states_microvolt_per_K": {"300 K": [-370, -183, -48, 16], "600 K": [-460, -265, -94, 15], "900 K": [-510, -314, -130, 8]}, "seebeck_coefficient_by_axis_microvolt_per_K": {"a": {"300 K": [-422, -230, -79, -22], "600 K": [-513, -317, -140, -45], "900 K": [-569, -372, -186, -66]}, "c": {"300 K": [-421, -229, -78, -22], "600 K": [-512, -316, -139, -45], "900 K": [-568, -371, -185, -66]}}, "conductivity_over_relaxation_time_1e18_per_ohm_m_s": {"300 K": [0.048, 0.47, 4.4, 29], "600 K": [0.045, 0.45, 4.2, 29], "900 K": [0.042, 0.42, 4.0, 27]}, "conductivity_over_relaxation_time_by_axis_1e18_per_ohm_m_s": {"a": {"300 K": [0.045, 0.45, 4.2, 28], "600 K": [0.043, 0.43, 4.0, 28], "900 K": [0.04, 0.4, 3.8, 26]}, "c": {"300 K": [0.052, 0.52, 4.8, 32], "600 K": [0.049, 0.49, 4.6, 31], "900 K": [0.046, 0.45, 4.3, 29]}}, "fermi_level_above_the_conduction_band_bottom_eV": {"300 K": [-0.06, 0.01, 0.13, 0.5], "600 K": [-0.18, -0.06, 0.11, 0.48], "900 K": [-0.32, -0.14, 0.07, 0.45]}, "conductivity_mass_in_electron_masses": {"300 K": [0.59, 0.6, 0.64, 0.96], "600 K": [0.63, 0.63, 0.67, 0.98], "900 K": [0.67, 0.68, 0.71, 1.1]}, "seebeck_mass_in_electron_masses": {"300 K": [0.57, 0.57, 0.59, 0.74], "600 K": [0.58, 0.58, 0.59, 0.75], "900 K": [0.6, 0.6, 0.61, 0.75]}, "highest_power_factor_over_relaxation_time_1e10_W_per_m_K2_s": {"300 K": 3.1, "600 K": 8.2, "900 K": 14}, "doping_at_that_power_factor_per_cm3": {"300 K": 4e+19, "600 K": 1e+20, "900 K": 2e+20}, "seebeck_coefficient_at_that_power_factor_microvolt_per_K": {"300 K": -136, "600 K": -139, "900 K": -141}, "gap_of_these_bands_eV": 4.06}, "ground_state": {"method": "r²SCAN", "program": "dft", "energy_above_hull_meV_per_atom": 0, "magnetic_order": "none"}, "notes_on_the_results": {"notes": ["The bands have a gap of 4.06 eV, against a gap of 4.06 eV without spin–orbit coupling. r²SCAN puts empty f bands too low and filled ones too high, so these results would be unreliable if the narrow f bands of La lay near a band edge, which this calculation doesn't tell.", "Within 0.3 eV of their bottom, the conduction bands have minima at Γ (one valley)."]}, "run_times": {"this_property": ["r²SCAN+SOC single point with band energies, 2 runs (10 atoms, 75 k-points): 6 s (bands at 40 k-points) and 17 s (bands at 178 k-points) on 16 vCPUs (AMD EPYC).", "r²SCAN+SOC single point with band energies (10 atoms, 75 k-points, bands at 16 k-points): 7 s on 4 vCPUs (AMD EPYC).", "BoltzTraP2, band interpolation and Boltzmann transport (10 atoms, 10 bands, 202 irreducible k-points): 11 s on 4 vCPUs (Intel Xeon).", "BoltzTraP2, band interpolation and search for valleys (10 atoms, 10 bands, 202 irreducible k-points): 6 s on 4 vCPUs (AMD EPYC).", "Together these used 7.7 vCPU-minutes."]}}